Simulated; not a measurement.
{"conductor": "W (bcc)", "boundary": "Σ61 (11 1 0)[001] symmetric tilt boundary", "disorientation_deg": 10.4, "series": ["The resistance of grain boundaries in W (bcc): symmetric tilt about [001]", "The resistance of the Σ61 (11 1 0)[001] symmetric tilt boundary in cubic conductors"], "method": "Landauer transmission at zero bias between two semi-infinite perfect crystals, from plane-wave PAW DFT in our DFT code, in r²SCAN, PBEsol, LAK (the meta-GGA of Lebeda, Aschebrock and Kümmel) and PBEsol+SOC (with spin–orbit coupling), all on one structure. The junction's potential comes from a slab of 195 atoms, with about 15 Å or more of each crystal, k-points that span 38 Å or more, a Gaussian smearing of 0.1 eV and no search for lower electronic states. Each crystal's potential comes from a bulk run of its own. The plane waves fade out smoothly around 330 eV in r²SCAN, 330 eV in PBEsol, 570 eV in LAK and 330 eV in PBEsol+SOC. The conductance per area, G, is averaged over the electrons' energies at 300 K, with the atoms at rest, and is summed over 707 inequivalent k-points in r²SCAN, which the program refined. With G₁ and G₂ the perfect crystals' ballistic conductances, the specific resistance is 1/G − (1/G₁ + 1/G₂)/2, a formula that takes the arriving electrons' directions to be randomised. 1 fΩ m² is 10⁻¹⁵ Ω m². In r²SCAN, PBEsol, LAK and PBEsol+SOC we left out the program's second self-consistent run, at 300 K and on refined k-points.", "structure_found_by": "The clean boundary is flat, ordered and at 0 K. 4,349 trials on interatomic potentials, ranked by the learned potential PET-MAD, proposed its forms. r²SCAN relaxed the best in a periodic bicrystal, whose boundaries are about 14 Å apart, and this is the lowest that ended soundly, or the simplest that ties with it. It was then set between two perfect crystals at r²SCAN's lattice, which were held at the offset of that bicrystal's grains, and r²SCAN relaxed the 26 Å between them again, in a slab with about 7 Å or more of each.", "tests": "On 15 ordered grain boundaries in 11 conductors, 25 Å of each crystal in the slab changed the resistance by at most 0.5%. Relaxing a region about 10 Å thicker around each of those boundaries changed its resistance by at most 2%. As a second code, SIESTA with TBtrans repeated 200 of our smaller ordered boundaries in PBEsol, on the same structures and by the same formula. Of those, 95 had a guest, and 183 were drawn at random. It gave no result on 2 more. Our DFT code's whole resistance differed from SIESTA's by a median 1.3%, and by at most 20%.", "lab_check": "This method missed its lab check. As a share of what measured polycrystals show for each boundary crossed, which is itself uncertain by up to twofold, the median resistance of clean coincidence boundaries was about 90% in Al, 20% in Cu and 20% in Ni. Against less certain measurements it was about 50% in Au and 80% in Mo. Aluminium's coherent twin resisted 9 times as much as in its one measurement, in each of two programs. Earlier studies by this method missed too, as real boundaries in bulk metals resisted more than the calculated ones.", "doubts": ["Some of these results are doubtful; see the notes after them."], "results": {"r²SCAN": {"specific_resistance_fOhm_m2": 0.47, "conductance_per_fOhm_m2": 0.6236, "perfect_crystal's_ballistic_conductance_per_fOhm_m2": 0.882, "percent_of_channels_reflected": 29.3, "program's_estimate_of_the_k_sum's_error_in_the_conductance_percent": 0.8}, "PBEsol": {"specific_resistance_fOhm_m2": 0.44, "conductance_per_fOhm_m2": 0.6752, "perfect_crystal's_ballistic_conductance_per_fOhm_m2": 0.961, "percent_of_channels_reflected": 29.7, "program's_estimate_of_the_k_sum's_error_in_the_conductance_percent": 0.8}, "LAK": {"specific_resistance_fOhm_m2": 0.53, "conductance_per_fOhm_m2": 0.5523, "perfect_crystal's_ballistic_conductance_per_fOhm_m2": 0.781, "percent_of_channels_reflected": 29.3, "program's_estimate_of_the_k_sum's_error_in_the_conductance_percent": 0.8}, "PBEsol+SOC": {"specific_resistance_fOhm_m2": 0.559, "conductance_per_fOhm_m2": 0.5602, "perfect_crystal's_ballistic_conductance_per_fOhm_m2": 0.816, "percent_of_channels_reflected": 31.3, "program's_estimate_of_the_k_sum's_error_in_the_conductance_percent": 0.8}}, "range_across_methods_as_percent_of_their_mean": 23.8, "resistivity_that_one_such_boundary_across_a_line_every_10_nm_would_add_uOhm_cm": {"r²SCAN": 4.7, "PBEsol": 4.4, "LAK": 5.3, "PBEsol+SOC": 5.59}, "copper_calculated_likewise": {"boundary": "Σ5 (210)[001] symmetric tilt boundary", "specific_resistance_fOhm_m2": {"r²SCAN": 0.142, "PBEsol": 0.14, "LAK": 0.146}, "this_boundary's_over_that": {"r²SCAN": 3.3, "PBEsol": 3.1, "LAK": 3.6}}, "the_boundary": {"about": "In r²SCAN, for the clean boundary in the periodic bicrystal. A bond joins atoms within 3.83 Å. An atom is disturbed if its neighbours lie, as a root mean square, over a tenth of the shortest bond from their places in either grain.", "lattice_constants_A": [3.169, 3.169, 3.169], "energy_J_m2": 1.795, "excess_volume_A3_per_A2": 0.16, "repeat's_area_A2": 55.5, "the_boundary's_plane_is": "a mirror", "disturbed_atoms_per_nm2": 10.8, "net_bonds_missing_per_nm2": 5.4, "shortest_distances_A": {"bicrystal": {"W–W": 2.59}, "bulk": {"W–W": 2.74}}}, "its_electrons": {"method": "r²SCAN", "percent_reflected_at_0.15_eV_below_the_Fermi_level_at_it_and_0.15_eV_above": [31, 29, 30], "least_and_most_Bader_charge_e": {"between_the_crystals": {"W": [-0.07, 0.13]}, "in_the_lower_crystal": {"W": 0.0}}}, "structure": {"repeat_in_the_plane_A": [[3.169, 0.0, 0.0], [-1.5845, 17.5013, 0.0]], "lower_crystal": {"fills_the_heights_below_A": 1.083, "vectors_A": [[3.169, 0.0, 0.0], [1.5845, 17.5013, 0.0], [0.0, -3.156, 0.2869]], "atoms_A": [["W", 1.584, 1.578, 6.965]]}, "atoms_between_A": [["W", 0.0, 12.201, 1.232], ["W", 0.0, 9.052, 1.51], ["W", 0.0, 5.89, 1.785], ["W", 0.0, 2.723, 2.07], ["W", 1.584, 17.063, 2.375], ["W", 1.584, 13.919, 2.677], ["W", 1.584, 10.779, 2.958], ["W", 1.584, 7.622, 3.218], ["W", 1.584, 4.446, 3.49], ["W", 1.584, 1.269, 3.795], ["W", 0.0, 15.623, 4.119], ["W", 0.0, 12.496, 4.417], ["W", 0.0, 9.36, 4.67], ["W", 0.0, 6.19, 4.91], ["W", 0.0, 2.999, 5.191], ["W", 1.584, 17.331, 5.542], ["W", 1.584, 14.203, 5.876], ["W", 1.584, 11.083, 6.142], ["W", 1.584, 7.932, 6.357], ["W", 1.584, 4.738, 6.594], ["W", 1.584, 1.538, 6.925], ["W", 0.0, 15.892, 7.318], ["W", 0.0, 12.792, 7.639], ["W", 0.0, 9.673, 7.841], ["W", 0.0, 6.495, 8.016], ["W", 0.0, 3.279, 8.27], ["W", 0.0, 0.086, 8.711], ["W", 1.584, 14.479, 9.119], ["W", 1.584, 11.393, 9.368], ["W", 1.584, 8.238, 9.492], ["W", 1.584, 5.033, 9.656], ["W", 1.584, 1.801, 9.997], ["W", 0.0, 16.141, 10.55], ["W", 0.0, 13.109, 10.937], ["W", 0.0, 9.958, 11.029], ["W", 0.0, 6.784, 11.104], ["W", 0.0, 3.567, 11.275], ["W", 0.0, 0.291, 11.874], ["W", 1.584, 14.827, 12.536], ["W", 1.584, 11.645, 12.604], ["W", 1.584, 8.465, 12.638], ["W", 1.584, 5.306, 12.684], ["W", 1.584, 2.054, 12.927], ["W", 0.0, 3.809, 14.217], ["W", 0.0, 6.929, 14.217], ["W", 0.0, 10.094, 14.217], ["W", 0.0, 13.305, 14.217], ["W", 0.0, 16.593, 14.217], ["W", 1.584, 2.054, 15.508], ["W", 1.584, 5.306, 15.75], ["W", 1.584, 8.465, 15.796], ["W", 1.584, 11.645, 15.83], ["W", 1.584, 14.827, 15.899], ["W", 0.0, 0.291, 16.561], ["W", 0.0, 3.567, 17.16], ["W", 0.0, 6.784, 17.33], ["W", 0.0, 9.958, 17.405], ["W", 0.0, 13.109, 17.497], ["W", 0.0, 16.141, 17.884], ["W", 1.584, 1.801, 18.438], ["W", 1.584, 5.033, 18.778], ["W", 1.584, 8.238, 18.943], ["W", 1.584, 11.393, 19.067], ["W", 1.584, 14.479, 19.315], ["W", 0.0, 0.086, 19.723], ["W", 0.0, 3.279, 20.164], ["W", 0.0, 6.495, 20.418], ["W", 0.0, 9.673, 20.593], ["W", 0.0, 12.792, 20.795], ["W", 0.0, 15.892, 21.116], ["W", 1.584, 1.538, 21.51], ["W", 1.584, 4.738, 21.84], ["W", 1.584, 7.932, 22.078], ["W", 1.584, 11.083, 22.292], ["W", 1.584, 14.203, 22.559], ["W", 1.584, 17.331, 22.893], ["W", 0.0, 2.999, 23.243], ["W", 0.0, 6.19, 23.524], ["W", 0.0, 9.36, 23.765], ["W", 0.0, 12.496, 24.017], ["W", 0.0, 15.623, 24.315], ["W", 1.584, 1.269, 24.639], ["W", 1.584, 4.446, 24.944], ["W", 1.584, 7.622, 25.216], ["W", 1.584, 10.779, 25.476], ["W", 1.584, 13.919, 25.757], ["W", 1.584, 17.063, 26.059], ["W", 0.0, 2.723, 26.364], ["W", 0.0, 5.89, 26.649], ["W", 0.0, 9.052, 26.924], ["W", 0.0, 12.201, 27.202]], "upper_crystal": {"fills_the_heights_above_A": 27.351, "vectors_A": [[-3.169, 0.0, 0.0], [-1.5845, -17.5013, 0.0], [0.0, 3.156, 0.2869]], "atoms_A": [["W", 0.0, 15.923, 21.182]]}}, "notes_on_the_results": {"doubts": ["In the transmission's longer slab r²SCAN leaves a force of 0.13 eV/Å on a relaxed atom."]}, "run_times": ["r²SCAN relaxation between two leads, in our DFT code (139 atoms): 486 s on 32 vCPUs (Intel Xeon).", "r²SCAN transmission in our DFT code (195 atoms): 3,036 s on 32 vCPUs (AMD EPYC).", "PBEsol transmission in our DFT code (195 atoms): 4,379 s on 32 vCPUs (Intel Xeon).", "LAK transmission in our DFT code (195 atoms): 12,410 s on 32 vCPUs (Intel Xeon).", "PBEsol+SOC transmission in our DFT code (195 atoms): 1,678 s on one H100."]}